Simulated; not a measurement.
{"formula": "PuIF", "space_group": "P4/nmm", "property": "electric field gradients and quadrupole couplings", "method": {"name": "r²SCAN+rVV10", "program": "dft", "known_error": "In our tests on 74 crystals, none a known magnet or with a U, 83 quadrupole couplings lay typically 10% from the measured ones, but small ones can be far off, and in four salts with nearly degenerate d orbitals Fe's Mössbauer splittings were mostly 1.6 to 3 times too large."}, "notes": ["The gradients are for atoms at rest. Vzz is the tensor's principal value of largest size. A coupling is the size of eQVzz/h, for the isotope's tabulated quadrupole moment Q (Stone, IAEA, INDC(NDS)-0833, 2021).", "Spin–orbit coupling is left out, which can move the gradients at and beside Pu and I. In our tests it moved some heavy elements' by next to nothing, and Bi's in Bi₂Se₃ by over half.", "The gradients are those of the magnetic state, whose order, uneven filling of the orbitals or slight distortion can give a site a gradient or an asymmetry that the structure's symmetry forbids. Where it makes a site's atoms differ, the largest is given. An NQR line leaves out the hyperfine field of that order, which would split it.", "The remaining notes are on the crystal's structure and ground state.", "A partly filled 5f shell has several states in r²SCAN, and a calculation can end in one that is up to 0.1 eV per atom above the lowest, with another gap and another ranking of the magnetic orders. In our tests, r²SCAN's volumes for metals with moments on plutonium ran from 6% too small to 10% too large.", "The ground state's moments on plutonium are the spins alone, without the orbital moments that spin–orbit coupling brings. The real moments on plutonium, and their order, may be quite different, and in many such metals they vanish.", "DFT can miss strong correlation in the 5f bands of plutonium, so the real states at the Fermi level may be quite different.", "Without a U, r²SCAN+rVV10 can turn an insulating oxide or halide with moments into a metal.", "r²SCAN+rVV10 can give a metal moments that are too large, or that the real one lacks, and can choose the wrong order."], "caution": "Some of these results are doubtful; see the notes after them.", "values": {"sites": {"Pu": {"Vzz_1e21_V_per_m2": null}, "I": {"Vzz_1e21_V_per_m2": -3.78, "asymmetry": 0.0, "Vzz_axis": "along c (towards a neighbouring Pu)", "isotope": "127I", "quadrupole_coupling_size_MHz": 62.9, "highest_NQR_line_MHz": 18.9}, "F": {"Vzz_1e21_V_per_m2": -0.89, "asymmetry": 0.0}}}, "structure": {"origin_choice": 2, "cell": {"a": 4.284, "c": 7.818}, "sites": [["Pu", "2c", 0.25, 0.25, 0.1796], ["I", "2c", 0.25, 0.25, 0.6521], ["F", "2a", 0.75, 0.25, 0]], "relaxed_in": "r²SCAN+rVV10", "starting_structure": "a calculated one from the Alexandria database"}, "ground_state": {"method": "r²SCAN+rVV10", "program": "dft", "energy_above_hull_meV_per_atom": 31, "magnetic_order": "antiferromagnetic", "kind_of_order_is_decided_in_this_method": false}, "notes_on_the_results": {"notes": ["In 10²¹ V/m², Vzz comes out as +16.5 (asymmetry 0.00) at Pu. That isn't given as a value, since the f shell may be partly filled, and this calculation can't be relied on for which of its orbitals are filled.", "By Löwdin's projections, I's p orbital along the axis of Vzz holds 1.73 electrons, and the two across it 1.70 each on average. These counts move charge from anions to cations, so they compare only between sites with like neighbours, and to about 0.03 electron. In our tests an imbalance of under 0.2 electron followed the gradient poorly.", "At F, a coarser mesh of k-points may change the gradient by up to a quarter, or by 0.04 × 10²¹ V/m² where it is small.", "The remaining notes are on the crystal's structure and ground state.", "The crystal's relaxation moved far from the starting structure.", "The crystal's strongest bonds, judged by their lengths, formed layers before its relaxation, and now form a three-dimensional network.", "The magnetic order is undecided, since the lowest states are too close to rank with confidence.", "Spin–orbit coupling takes the ground state's density of states at the Fermi level from 0.71 to 0.00 per eV per atom. So large a change may come from a sharp peak, and is then unreliable."]}, "run_times": {"this_property": ["r²SCAN+rVV10 single point with electric field gradients, 2 runs (12 atoms, spin-polarised): 30 s (676 k-points) and 31 s (324 k-points) on 16 vCPUs (Intel Xeon).", "r²SCAN+rVV10 single point (12 atoms, 324 k-points, spin-polarised): 36 s on 16 vCPUs (Intel Xeon).", "Together these used 26 vCPU-minutes."]}}